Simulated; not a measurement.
{"formula": "WRu6Al5", "space_group": "Cmmm", "property": "optical response and colour of a metal", "method": {"name": "r²SCAN", "program": "dft", "known_error": "In our tests on 21 metals, its reflectance near 633 nm missed the measured one by 4 percentage points in the median, but by 19 to 28 in copper, TiN and AuAl₂, and in an earlier test by 38 in VN."}, "notes": ["The spectrum is that of independent particles, without local fields or spin–orbit coupling. The free electrons' damping isn't calculated, but taken as 0.1 eV. The transitions between bands are smeared by 0.1 eV, and their lifetimes, which would smooth peaks and dips, are left out.", "A reflectance is a flat surface's at normal incidence, and the colour is that of its mirror reflection in daylight. They and ε are means over polarisations. The film is free-standing and has that mean ε, and the sunlight is AM1.5G. The sphere is far smaller than the wavelength, and a value for a range is a mean over photon energy. The dip is the lowest clear local minimum from 390 to 750 nm, and its place is only rough.", "The lowest plasmon is taken as the first energy at which ε₁ rises through zero with an ε₂ under 2, or under 5 if that zero is sharp. The strongest peak of energy loss can lie far higher. Over 8 eV ε₁ often grazes zero, so the plasmon can be many eV wide, and another zero could have counted. Its energy hasn't been tested against measurement."], "structure": {"cell": {"a": 4.251, "b": 12.709, "c": 6.013}, "sites": [["W", "2a", 0, 0, 0], ["Ru", "4l", 0, 0.5, 0.2513], ["Ru", "8n", 0, 0.1666, 0.2513], ["Al", "2d", 0, 0, 0.5], ["Al", "4i", 0, 0.332, 0], ["Al", "4j", 0, 0.3344, 0.5]], "relaxed_in": "r²SCAN", "starting_structure": "a calculated one from the Alexandria database"}, "values": {"unscreened_plasma_energy_of_free_electrons_eV": 4.55, "least_unscreened_plasma_energy_over_polarisations_eV": 4.3, "polarisation_of_plasmon_and_onset": "none, as they are those of the mean ε", "lowest_plasmon_eV": 23.62, "interband_onset_eV": null, "reflectance_percent": {"450 nm": 51, "550 nm": 43, "633 nm": 41, "650 nm": 40}, "permittivity_at_633_nm": {"ε1": 11, "ε2": 13}, "dip_in_reflectance": {"wavelength_nm": 740, "reflectance_percent": 36}, "interband_ε2": {"0.5 eV": 41, "0.75 eV": 21, "1 eV": 14, "1.25 eV": 10, "1.5 eV": 9.3, "2 eV": 12, "3 eV": 21, "5 eV": 9.2}, "colour_CIELAB": {"L*": 72, "a*": 0, "b*": -8, "C*": 8}, "sunlight_absorbed_by_an_opaque_piece_percent": 49, "daylight_through_a_10_nm_film_percent": 28, "width_of_hyperbolic_range_eV": 0.0, "absorption_of_a_small_sphere_in_water_um2_per_um3": {"400 to 700 nm": 8.5, "700 to 1350 nm": 8.9}, "mean_interband_ε2_from_800_to_2500_nm": 17}, "ground_state": {"method": "r²SCAN", "program": "dft", "energy_above_hull_meV_per_atom": 0, "magnetic_order": "none"}, "notes_on_the_results": {"notes": ["The DFT code found the electrons' ground state again for the spectrum, with its own PAW datasets, at the structure that an earlier build had relaxed. Since the spectrum nears the absorption edge of a shell in those datasets' cores, the DFT code then generated new datasets on the fly, with more valence electrons, and repeated the SCF. The spectrum is from those. The spectrum's ε₁ includes, at each photon energy, the part from the empty bands above those that are summed, and from the atoms' cores where their datasets allow that.", "The free electrons' plasma energy is 4.55 eV (4.7 along a, 4.3 along b and 4.6 along c). The mean ε₁ first rises through zero at 1.36 eV, but with an ε₂ of 10 that is too damped to count as a plasmon. The lowest zero that is sharp, or has little loss, is the plasmon at 23.62 eV.", "Up to 8 eV, the mean ε₂ of the transitions between bands has a local peak of 22 at 2.8 eV. It is already over 1 at 0.3 eV, the lowest energy that is looked at, so no onset is given. A clear window, in which it stays under 1 just above the plasmon, is looked for only where the plasmon lies under 5 eV.", "Between 0.5 and 5 eV, a small sphere of it in water absorbs with its most prominent peak at 1.28 eV, where its cross-section for each volume is 13 μm² per μm³ and ε is −1.7 + 7.5i for the polarisation that absorbs most. By 5 eV that cross-section has risen further, to 58. The sphere's plasmon needs ε₁ near −3.5 and a small ε₂.", "From 7.63 eV to 7.98 eV, ε₁ is negative for one polarisation and positive for another, and that is the widest of several such stretches. But to count as hyperbolic it has to be larger in size than ε₂ in both, and no such range is 0.05 eV wide. Within that stretch it comes nearest at 7.84 eV, where ε is 0.72 + 6.3i along a, −0.02 + 6.1i along b and −0.31 + 6.8i along c."]}, "run_times": {"this_property": ["r²SCAN single point with independent-particle optics (12 atoms, 420 k-points, 87 empty bands, k·p interpolation between the k-points): 71 s on 16 vCPUs (Intel Xeon)."]}}